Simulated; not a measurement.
{"formula": "C12H12Br2CuN2O3", "space_group": "P-1", "property": "effective masses", "method": {"name": "r²SCAN+rVV10 without spin–orbit coupling or phonons, as the bare bands' conductivity masses, averaged over each edge's carriers at 300 K", "program": "The DFT code and BoltzTraP2 26.3.1"}, "notes": ["A carrier's mass is the harmonic mean over directions.", "The distance to the next band is the least at one k-point, among the states within 0.1 eV of the edge.", "The moments are held in their order, which a real crystal may have lost at 300 K. Another order, even of nearly the same energy, can halve or double a heavy mass.", "Values are capped at 50 mₑ. A heavier mass is only rough, and the interpolation's noise can make it far too light.", "Coordinates of k are in the reciprocal axes of the conventional cell.", "The remaining notes are on the crystal's structure and ground state.", "Without a U, the gap in r²SCAN+rVV10 of a compound with moments on an open d shell can be several times too narrow.", "r²SCAN+rVV10 can choose the wrong magnetic order, or give one to a crystal that really has none."], "caution": "Some of these results are doubtful; see the notes after them.", "values": {"electron_mass_mₑ": "over 50", "electron_masses_by_direction_mₑ": {"at 8° from b": "over 50", "at 19° from [101]": "over 50", "at 26° from [1−1−1]": "over 50"}, "electron_density_of_states_mass_mₑ": 19, "effective_density_of_conduction_states_at_300_K_per_cm3": 2.1e+21, "conduction_bottom_at": "zone-boundary point k = (0.5, 0, 0)", "distance_to_the_next_conduction_band_of_its_spin_eV": 0.54, "hole_mass_mₑ": "over 50", "hole_masses_by_direction_mₑ": {"at 5° from b": 29, "at 5° from a": "over 50", "at 3° from the normal to the ab plane": "over 50"}, "hole_density_of_states_mass_mₑ": 15, "effective_density_of_valence_states_at_300_K_per_cm3": 1.4e+21, "valence_top_at": "zone-boundary point k = (−0.5, 0.5, 0.5)", "distance_to_the_next_valence_band_of_its_spin_eV": 0.28}, "structure": {"cell": {"a": 7.018, "b": 7.454, "c": 13.125, "alpha": 99.62, "beta": 103.35, "gamma": 99.46}, "sites": [["N", "2i", 0.1295, 0.043, 0.352], ["N", "2i", 0.1783, 0.962, 0.9391], ["H", "2i", 0.0441, 0.7662, 0.3586], ["H", "2i", 0.0659, 0.6893, 0.9409], ["H", "2i", 0.1193, 0.5697, 0.7529], ["H", "2i", 0.2091, 0.4889, 0.3833], ["H", "2i", 0.2116, 0.3915, 0.7639], ["H", "2i", 0.2119, 0.3769, 0.9554], ["H", "2i", 0.3759, 0.3889, 0.3205], ["H", "2i", 0.4023, 0.3963, 0.5527], ["H", "2i", 0.4003, 0.1414, 0.6524], ["H", "2i", 0.4483, 0.351, 0.939], ["H", "2i", 0.4615, 0.0348, 0.2352], ["H", "2i", 0.4934, 0.2941, 0.1407], ["Cu", "2i", 0.0432, 0.9567, 0.7899], ["C", "2i", 0.1306, 0.902, 0.4038], ["C", "2i", 0.1612, 0.8196, 0.9887], ["C", "2i", 0.2257, 0.3588, 0.3353], ["C", "2i", 0.2307, 0.2157, 0.4032], ["C", "2i", 0.2329, 0.9328, 0.5107], ["C", "2i", 0.2605, 0.8426, 0.0956], ["C", "2i", 0.2932, 0.2738, 0.9243], ["C", "2i", 0.2929, 0.1292, 0.9914], ["C", "2i", 0.3304, 0.2545, 0.5116], ["C", "2i", 0.3304, 0.1122, 0.5669], ["C", "2i", 0.3808, 0.0144, 0.1518], ["C", "2i", 0.3973, 0.1598, 0.0987], ["O", "2i", 0.0762, 0.3005, 0.2397], ["O", "2i", 0.2081, 0.1968, 0.816], ["O", "2i", 0.2273, 0.5091, 0.7386], ["Br", "2i", 0.2271, 0.6371, 0.1621], ["Br", "2i", 0.2318, 0.7337, 0.5832]], "relaxed_in": "r²SCAN+rVV10", "starting_structure": "a measured one from the Crystallography Open Database"}, "ground_state": {"method": "r²SCAN+rVV10", "program": "dft", "energy_above_hull_meV_per_atom": 309, "magnetic_order": "antiferromagnetic"}, "notes_on_the_results": {"notes": ["Electrons, whose edge lies at the zone-boundary point k = (0.5, 0, 0): 96 mₑ at 8° from b, 400 at 19° from [101] and 900 at 26° from [1−1−1], with a harmonic mean of 210. Their density-of-states mass, with all bands and valleys, is 18.8 mₑ. At the edge's own wavevector, the next band of its spin lies 0.62 eV higher. Among the states within 0.1 eV of the edge, that vertical distance falls to about 0.54 eV.", "Holes, whose edge lies at the zone-boundary point k = (−0.5, 0.5, 0.5): 29.4 mₑ at 5° from b, 400 at 5° from a and 2300 at 3° from the normal to the ab plane, with a harmonic mean of 81. Their density-of-states mass, with all bands and valleys, is 14.8 mₑ. At the edge's own wavevector, the next band of its spin lies 0.33 eV lower. Among the states within 0.1 eV of the edge, that vertical distance falls to about 0.28 eV.", "HSE06 puts the conduction bottom at zone-boundary point k = (0, 0, 0.5), so the electrons' masses may differ from these.", "HSE06 puts the valence top at zone-boundary point k = (0.5, −0.5, 0), so the holes' masses may differ from these.", "The gap of these bands, 1.78 eV, is well under HSE06's, 3.78, but HSE06 can overstate the gaps of such compounds, so either may be the nearer."], "on_the_method": {"known_error": "We have no test on magnets or on crystals of molecules or on bands as narrow as its electrons' and holes', whose masses depend strongly on the functional, and whose real carriers often hop as small polarons."}}, "run_times": {"this_property": ["r²SCAN+rVV10 single point with band energies, 4 runs (64 atoms, 72 k-points, spin-polarised): from 81 s (bands at 40 k-points) to 15 min (bands at 320 k-points) on 16 vCPUs, summing to 28 min.", "BoltzTraP2, band interpolation and Boltzmann transport (64 atoms, 6 bands, 53 irreducible k-points): 3 s on 4 vCPUs (Intel Xeon).", "Together these used 7.4 vCPU-hours."]}}